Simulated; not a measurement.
{"title": "Dissociative adsorption, on bare Rh(111): MoOCl₄ dissociates at its bond to Cl", "sort": "dissociative adsorption", "process": "Steps of this sort occur in chemical vapour and atomic layer deposition. These molecules and this surface are one of many combinations that were calculated for comparison, and need not be a working process.", "equation": "MoOCl₄ → MoOCl₃* + Cl*", "notation": "A star marks what is bound to the surface.", "surface": "bare Rh(111)", "molecules": ["MoOCl₄, tetrachlorooxomolybdenum"], "series": [{"series": "on several surfaces: MoOCl₄ dissociates at its bond to Cl", "what_changes": "the surface", "here": "bare Rh(111)"}, {"series": "on bare Rh(111): a precursor of Mo dissociates at its bond to Cl", "what_changes": "the rest of the precursor", "here": "MoOCl₄"}], "method": {"slab": "The slab was cut from the bulk crystal, with 4 atomic layers. The lowest 2 are held at the bulk's places. The cell has r²SCAN+rVV10's own lattice constants. For this record DFT relaxed all but the 32 held atoms of the slab's 64 (Rh₆₄), in a periodic cell of 10.71 by 10.71 Å at 120° (0.99 nm²) that is 25 Å high.", "dft": "Plane-wave PAW DFT in our DFT code, with a cutoff of 540 eV (around which the plane waves fade out), a 3×3 mesh of k-points centred on Γ, Gaussian smearing of 0.2 eV and a dipole correction. Each gas is one molecule in a box, at the same cutoff. Structures were converged on r²SCAN+rVV10's own forces, to 0.03 eV/Å unless a doubt says otherwise, by our optimiser, in which a learned potential only chooses the next point. Each energy is then a single point with a search for lower electronic states, magnetic ones included. That search keeps the metal's magnetic order. The values in rev-vdW-DF2 and RPBE are such single points on r²SCAN+rVV10's structures, and not those methods' own minima or saddles. RPBE has no dispersion term, so can put a state that dispersion binds, as it does a large adsorbed molecule, far too high.", "search": "Paths were searched with the potential PET-MAD (PET-MAD-S 1.6, learned from r²SCAN without spin), with D3(BJ) added. From 6 choices of reacting atoms it relaxed 224 poses with the bonds half made, tried to climb from 34 of them to saddles, and drove the bonds from 20 other starts, and found 25 paths, repeats included. The choices were of these sorts: over one Rh atom; with the molecule's Mo brought to a Rh atom bonded to nine Rh, and its Cl to a Rh atom bonded to nine Rh; with only the ligand brought to a Rh atom bonded to nine Rh. A second learned potential made 190 further searches for saddles and relaxed 200 poses of the adsorbed gas. The path that is given began as the second potential's proposal. 5 of the lowest paths were then tried in DFT. The record gives one that runs downhill from the gas if there is one, and otherwise the lowest, preferring those without side reactions. A lower path, or another reaction altogether, may exist. Any barrier between the gas and the path's start wasn't searched for in DFT.", "zero_point_terms": "They are harmonic, from the vibrations of 7 atoms at and around the reacting bonds, with all the others held. Each is for r²SCAN+rVV10's own states, and needn't suit a method whose value is between others.", "warnings": "The optimiser's points go through the program's interface for dynamics, which can warn of a trajectory's energy whenever the search jumps to an unrelated structure. A real change of electronic state at a given structure shows against its single point, and is then listed as a doubt."}, "known_errors": ["This sort of step missed our check against measurements. Against 10 barriers from the gas to the dissociation of H₂, CH₄ and NH₃ on elemental metals, derived from experiments, r²SCAN+rVV10 was off by 0.34 eV on average (55% of their mean size), and too low in 9. Of 24 differences over 0.3 eV between those cases, r²SCAN+rVV10 had the right sign in 24, and was off by 0.26 eV (35%) on average. Most of the references are for a rigid face, where ours relaxes. That of H₂ on Ru is on the way in from the gas, where ours is a later saddle. No precursor was checked.", "In 97 random steps of this kind, searched with one potential, a second search with twice the tries found a path more than 0.1 eV lower, or one with no barrier, in 16, where barriers averaged 0.9 eV. Three slower ones hadn't ended, and neither search can find a mechanism that wasn't among its routes.", "On our structures, mostly of non-metals, VASP's single points repeated 133 of r²SCAN+rVV10's barriers to 0.008 eV on average (1% of their mean size), and 159 reaction energies to 0.012 eV (1%). A finer k-mesh moved such values by under 0.01 eV on average (under 1%), and by 0.17 eV at most.", "Energies are electronic ones, extrapolated to no smearing, with no zero-point, thermal or entropy terms and no spin–orbit coupling. They hold for this slab and coverage, and the slab's size wasn't varied for this case."], "doubts": ["Some of these results are doubtful; see the notes after them."], "reacting_bonds": {"site_and_mechanism": "with only the ligand brought to a Rh atom bonded to nine Rh (as the search began, since a pair that it drew together doesn't meet on the path)", "bonds_to_break": ["Mo65–Cl67"], "pairs_that_the_search_drew_together": ["Cl67–Rh55"]}, "outcome": "No barrier was found along this path. DFT followed it downhill to the reacted state. It starts 0.61 eV below the reactants apart, with the gas's nearest atom 3.8 Å from one of the surface's. The gas can also stay whole, as the adsorbed complex, and the barrier from that is unknown.", "values": [{"quantity": "barrier from the path's start to its end", "definition": "No saddle was found, in r²SCAN+rVV10. The other methods didn't test that.", "eV": {"r²SCAN+rVV10": 0.0}}, {"quantity": "adsorption energy", "definition": "The energy of the adsorbed complex less that of the reactants apart. It's negative where the gas binds, before it reacts. Only places near the reacting sites were searched.", "eV": {"r²SCAN+rVV10": -4.07, "rev-vdW-DF2": -3.28, "RPBE": -1.09}, "agreement": "The slab's 2 methods with dispersion agree on the sign, and span 0.79 eV, or 19% of r²SCAN+rVV10's value. RPBE, without dispersion, has the same sign as r²SCAN+rVV10.", "zero_point_term_to_add_eV": {"r²SCAN+rVV10": 0.0}}, {"quantity": "reaction energy", "definition": "The energy of the path's end less that of the reactants apart. It's negative where the step releases energy. The product is the minimum in which this path ends, and may not be the lowest.", "eV": {"r²SCAN+rVV10": -4.51, "rev-vdW-DF2": -3.8, "RPBE": -1.63}, "agreement": "The slab's 2 methods with dispersion agree on the sign, and span 0.71 eV, or 16% of r²SCAN+rVV10's value. RPBE, without dispersion, has the same sign as r²SCAN+rVV10.", "zero_point_term_to_add_eV": {"r²SCAN+rVV10": 0.0}}, {"quantity": "reaction energy to the lowest product found", "definition": "The same equation's energy, to the lowest product of a separate search over sites and conformers, which a learned potential proposed and DFT relaxed. No path to that product was calculated. This case's series take this value. Its route or site, before it relaxed: over one Rh atom. In it Mo65 is bonded to O66, Rh60, Cl70, Cl69, Cl67, Rh59 and Rh64; Cl68 is bonded to Rh50, Rh54 and Rh49.", "eV": {"r²SCAN+rVV10": -4.71, "rev-vdW-DF2": -3.98, "RPBE": -1.76}, "agreement": "The slab's 2 methods with dispersion agree on the sign, and span 0.73 eV, or 15% of r²SCAN+rVV10's value. RPBE, without dispersion, has the same sign as r²SCAN+rVV10."}], "notes": ["In rev-vdW-DF2 the atoms' moments differ much from r²SCAN+rVV10's in the surface before the step, the path's end and the adsorbed complex.", "In RPBE the atoms' moments differ much from r²SCAN+rVV10's in the surface before the step, the path's end and the adsorbed complex."], "states": {"about": "All of these are r²SCAN+rVV10's, unless a key names another method. An atom's number is its place in the cell, and a bonded neighbour is any atom within about 1.3 times the sum of the covalent radii, which at a saddle can be a mere contact. Energies count from the surface before the step, with any arriving gas far away. Atoms' moments are Hirshfeld's. Where a molecule has no bound empty level, its LUMO is a state of its box. A d band's centre is taken from 10 eV below the Fermi level to 5 eV above. The dipole is the whole cell's, and is positive where its positive end is on top.", "in_order": [{"state": "the surface before the step", "is": "a minimum", "bonded_neighbours_Å": {"Rh55": "9 Rh at 2.66 to 2.68"}, "bader_charges_e": {"Rh55": -0.05}, "moments_muB": {"cell": 0.5, "Rh55": -0.46}, "work_function_eV": 5.22, "d_band_centres_from_the_fermi_level_eV": {"Rh55": -1.95}, "cell's_moment_by_method_muB": {"r²SCAN+rVV10": 0.5, "rev-vdW-DF2": 0.0, "RPBE": 0.0}, "dipole_e_Å": 0.01}, {"state": "the arriving gas", "is": "a molecule of MoOCl₄", "lengths_Å": {"Mo65–Cl67": 2.29}, "bonded_neighbours_Å": {"Mo65": "O66 1.65, Cl70 2.29, Cl67 2.29, Cl69 2.29, Cl68 2.29", "Cl67": "Mo65 2.29"}, "bader_charges_e": {"Mo65": 2.39, "Cl67": -0.44}, "homo_lumo_gap_eV": {"r²SCAN+rVV10": 1.66}}, {"state": "the adsorbed complex", "is": "a minimum off the path, the lowest that was found with the gas whole, which may lie at another site", "energy_eV": -4.07, "lengths_Å": {"Mo65–Cl67": 2.63, "Mo65–Rh50": 2.55, "Cl70–Rh62": 2.4}, "bonded_neighbours_Å": {"Rh50": "Mo65 2.55, 9 Rh at 2.63 to 2.73", "Rh62": "Cl70 2.40, 9 Rh at 2.65 to 2.73, Mo65 3.16", "Mo65": "O66 1.68, Cl69 2.39, Cl70 2.39, Cl67 2.63, Cl68 2.63, Rh50 2.55, Rh61 3.16, Rh62 3.16", "Cl67": "Rh49 2.44, Rh54 2.48, Mo65 2.63", "Cl70": "Mo65 2.39, Rh62 2.40"}, "bader_charges_e": {"Rh50": -0.18, "Rh62": 0.05, "Mo65": 1.95, "Cl67": -0.47, "Cl70": -0.48, "sum over the atoms from the gas": -0.68}, "moments_muB": {"cell": 3.01, "Rh50": -0.1, "Rh62": -0.16, "Mo65": 0.75, "Cl67": 0.0, "Cl70": 0.04}, "work_function_eV": 5.5, "dipole_e_Å": -0.15, "other_bonds_since_the_reactants": "Rh49–Cl67, Rh50–Mo65, Rh51–Cl68, Rh54–Cl67, Rh55–Cl68, Rh61–Mo65, Rh61–Cl69, Rh62–Mo65 and 1 more formed"}, {"state": "the path's start", "is": "no minimum, but the point from which DFT's free relaxation began, as the potential's search placed it", "energy_eV": -0.61, "lengths_Å": {"Mo65–Cl67": 2.34, "Cl67–Rh55": 4.15}}, {"state": "the path's end", "is": "a minimum", "energy_eV": -4.51, "lengths_Å": {"Mo65–Cl67": 3.85, "Cl67–Rh55": 3.71}, "bonded_neighbours_Å": {"Rh55": "Mo65 2.38, 9 Rh at 2.64 to 2.78", "Mo65": "O66 1.73, Cl70 2.29, Cl68 2.37, Cl69 2.68, Rh55 2.38, Rh50 2.78, Rh51 2.87", "Cl67": "Rh58 2.38, Rh59 2.46, Rh54 2.48"}, "bader_charges_e": {"Rh55": -0.16, "Mo65": 1.84, "Cl67": -0.4, "sum over the atoms from the gas": -0.82}, "moments_muB": {"cell": 2.19, "Rh55": -0.07, "Mo65": 0.04, "Cl67": -0.02}, "work_function_eV": 5.44, "dipole_e_Å": -0.12, "other_bonds_since_the_reactants": "Rh50–Mo65, Rh50–Cl68, Rh51–Mo65, Rh51–O66, Rh54–Cl67, Rh55–Mo65, Rh56–Cl69, Rh58–Cl67 and 2 more formed"}]}, "structures": {"about": "Positions in Å of the reacting groups and the atoms that hold them, with the vacuum along +z. The slab is periodic in its plane, so two bonded atoms may be printed a cell apart. The minima and saddles are r²SCAN+rVV10's.", "the path's start": "Rh50 4.02 -0.77 12.51; Rh51 2.68 1.55 12.51; Rh54 6.70 -0.77 12.52; Rh55 5.36 1.55 12.52; Rh56 4.02 3.87 12.51; Rh58 9.38 -0.77 12.50; Rh59 8.04 1.55 12.51; Rh60 6.70 3.87 12.52; Mo65 4.73 1.12 17.07; O66 3.27 1.35 16.32; Cl67 6.67 0.16 16.20; Cl68 4.25 -1.05 17.71; Cl69 5.65 3.13 16.28; Cl70 4.62 1.93 19.15", "the path's end": "Rh50 4.01 -0.79 12.66; Rh51 2.60 1.58 12.55; Rh54 6.72 -0.80 12.54; Rh55 5.38 1.53 12.51; Rh56 3.99 3.92 12.52; Rh58 9.40 -0.79 12.53; Rh59 8.05 1.55 12.53; Rh60 6.68 3.87 12.55; Mo65 4.48 1.08 14.66; O66 2.86 1.68 14.64; Cl67 8.16 -0.04 14.41; Cl68 4.03 -1.23 15.01; Cl69 5.21 3.66 14.60; Cl70 5.78 1.11 16.55"}, "notes_on_the_results": {"doubts": ["In r²SCAN+rVV10 this slab is slightly lower with weak magnetic moments, which are probably an artefact of the functional."]}, "run_times": ["search for the step's paths with the learned potential PET-MAD and D3(BJ) (70 atoms): 2,675 s on 16 vCPUs (Intel Xeon).", "first guesses at the step's saddles with the learned potential PET-MAD and D3(BJ) (70 atoms): 169 s on 16 vCPUs (Intel Xeon).", "searches for saddles and their ends with a learned potential, and not DFT, 3 runs (70 atoms): 11 to 89 s each on one shared H100.", "turning groups about their bonds, with no energies: 1 s on 4 vCPUs (AMD EPYC).", "relaxations with a learned potential, and not DFT, 2 runs (70 atoms): 30 to 35 s each on one shared H100.", "checks of the proposed structures with the learned potential PET-MAD and D3(BJ), 2 runs (70 atoms): 15 to 70 s each on 8 vCPUs (AMD EPYC).", "r²SCAN+rVV10 relaxation in our DFT code, with the learned potential PET-MAD choosing the steps, 10 runs (64 to 70 atoms): 102 to 4,122 s each on 16 vCPUs (AMD EPYC, Intel Xeon).", "r²SCAN+rVV10 single point in our DFT code, with a search for lower electronic states, 12 runs (64 to 70 atoms): 386 to 2,175 s each on 16 vCPUs (AMD EPYC, AMD EPYC 9755, Intel Xeon).", "r²SCAN+rVV10 relaxation of a molecule in our DFT code, with the learned potential PET-MAD choosing the steps (6 atoms): 42 s on 8 vCPUs (Intel Xeon).", "r²SCAN+rVV10 single point of a molecule in our DFT code, with a search for lower electronic states (6 atoms): 60 s on 8 vCPUs (AMD EPYC).", "r²SCAN+rVV10 search for saddles and their ends in our DFT code, with the learned potential PET-MAD choosing the steps (70 atoms): 46,786 s on 16 vCPUs (AMD EPYC).", "search for the lowest product with the learned potential PET-MAD and D3(BJ) (70 atoms): 518 s on 16 vCPUs (AMD EPYC).", "rev-vdW-DF2 single point in our DFT code, with a search for lower electronic states, 2 runs (64 to 70 atoms): 460 to 601 s each on 16 vCPUs (Intel Xeon).", "RPBE single point in our DFT code, with a search for lower electronic states, 2 runs (64 to 70 atoms): 326 to 376 s each on 16 vCPUs (AMD EPYC, Intel Xeon).", "rev-vdW-DF2 single point of a molecule in our DFT code, with a search for lower electronic states (6 atoms): 39 s on 8 vCPUs (AMD EPYC).", "RPBE single point of a molecule in our DFT code, with a search for lower electronic states (6 atoms): 21 s on 8 vCPUs (AMD EPYC).", "rev-vdW-DF2 single points on 2 structures in our DFT code, with a search for lower electronic states (70 atoms): 560 s on 16 vCPUs (AMD EPYC).", "RPBE single points on 2 structures in our DFT code, with a search for lower electronic states (70 atoms): 675 s on 16 vCPUs (Intel Xeon).", "r²SCAN+rVV10 force constants by finite differences in our DFT code, 3 runs (64 to 70 atoms): 1,407 to 4,515 s each on 16 vCPUs (AMD EPYC, Intel Xeon).", "r²SCAN+rVV10 force constants by finite differences in our DFT code (6 atoms): 194 s on 8 vCPUs (AMD EPYC)."]}